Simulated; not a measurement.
{"title": "an adsorbed AlCl₂ taking Cl from the terrace, and leaving as AlCl₃, on RuAl(110) with 6 Cl on the cell's terrace", "sort": "a metal adatom's uptake of a ligand, and its desorption", "process": "chemical etching, by neutral molecules or atoms in a vacuum, with no ions, light or solvent", "equation": "*AlCl₂ + *Cl → AlCl₃(g)", "notation": "A star marks an atom or group that is bound to the metal, and (g) one molecule in the gas. The adatom is written with every ligand that touches it, whether or not that also touches the terrace.", "surface": "RuAl(110), with one Al adatom as *AlCl₂, and 6 further Cl on the terrace in each cell (6.0 per nm²). A learned potential relaxed 240 arrangements, and DFT 3 of the lowest that have just those ligands on the adatom, a further Cl near it and a whole terrace. The lowest that kept those ligands and the terrace in DFT is used, and another form may be lower.", "series": [{"series": "A metal's adatom takes a ligand from the terrace and desorbs (the element that it takes: Cl; the atoms of that element that it already has: 2; its other ligands, which are O atoms: 0; the atoms of that element on the cell's terrace: 6)", "what_changes": "the metal and its face", "here": "Al on RuAl(110)"}, {"series": "A metal's adatom takes a ligand from the terrace and desorbs (the metal and its face: Al on RuAl(110); the element that it takes: Cl; its other ligands, which are O atoms: 0; the atoms of that element on the cell's terrace: 6)", "what_changes": "the atoms of that element that it already has", "here": 2}, {"series": "A metal's adatom takes a ligand from the terrace and desorbs (the metal and its face: Al on RuAl(110); the element that it takes: Cl; the atoms of that element that it already has: 2; its other ligands, which are O atoms: 0)", "what_changes": "the atoms of that element on the cell's terrace", "here": 6}], "method": {"slab": "The slab was cut from the bulk crystal, with 4 atomic layers. The lowest 2 are held at the bulk's places. For this record DFT relaxed all but the 32 held atoms of the slab's 73 (Al₃₃Ru₃₂Cl₈), in a periodic cell of 11.91 by 10.31 Å at 125° (1.00 nm²) that is 22.5 Å high.", "dft": "Plane-wave PAW DFT, with a cutoff of 510 eV (around which the plane waves fade out), a 3×3 mesh of k-points centred on Γ, Gaussian smearing of 0.2 eV and a dipole correction. Each gas is one molecule in a box, at the same cutoff. Structures were converged on r²SCAN+rVV10's own forces, to 0.03 eV/Å unless a doubt says otherwise, by our optimiser, in which a learned potential only chooses the next point. Each energy is then a single point with a search for lower electronic states, magnetic ones included. The values in rev-vdW-DF2 and RPBE are such single points on r²SCAN+rVV10's structures, and not those methods' own minima or saddles. RPBE has no dispersion term, so can put a state that dispersion binds, as it does a large adsorbed molecule, far too high.", "search": "Paths were searched with the potential PET-MAD (PET-MAD-S 1.6, learned from r²SCAN without spin), with D3(BJ) added. From 8 choices of reacting atoms it relaxed 378 poses with the bonds half made, tried to climb from 10 of them to saddles, and drove the bonds from 40 other starts, and found 49 paths, repeats included. The choices were of these sorts: with Cl pulled along the terrace; with Cl pulled off the terrace. 5 of the lowest paths were then tried in DFT. The record gives the lowest, preferring those without side reactions. Each saddle has a negative curvature in DFT, and was followed down on both sides. A lower path, or another reaction altogether, may exist. Beside those counts, a second search from 50 new starts, with another learned potential, offered DFT two further paths. The path that is given came from it. Lastly, a learned potential tried 19 hops, turns and uptakes, in search of a lower route, with any minima that the terrace's symmetry or an exchange of like atoms relates taken as one. That gave none.", "zero_point_terms": "They are harmonic, from the vibrations of 9 atoms at and around the reacting bonds, with all the others held."}, "known_errors": ["This sort of step hasn't been checked against measurements. In a related check of 14 measured bonds of H, O, Cl and I atoms to metals, r²SCAN+rVV10 overbound by a mean 12% (28% in the four with a halogen), where RPBE erred by 5%.", "In 25 such steps whose site and path were searched again, from other seeds and harder, the barrier moved by a mean 0.09 eV (16%). It fell by 0.1 to 0.2 eV in four, and rose by 0.1 to 0.5 eV in six. ", "Energies are electronic ones, extrapolated to no smearing, with no zero-point, thermal or entropy terms and no spin–orbit coupling. They hold for this slab and coverage, and the slab's size wasn't varied for this case.", "The adatom stands for one that a step edge, an ion or earlier etching has supplied, and the cost of making it isn't included. Real metals often etch through a thicker reacted layer, or as dimers and trimers, which weren't calculated."], "doubts": ["Some of these results are doubtful; see the notes after them."], "reacting_bonds": {"mechanism_searched": "The adatom binds one more Cl, which may also stay bound to the terrace. The path ends at the adsorbed AlCl₃, if that has a minimum, and the desorption is then given only as an energy.", "bonds_to_form": ["Al65–Cl69"], "bonds_free_to_break_or_stay": ["Ru56–Cl69", "Ru50–Cl69"]}, "outcome": "One saddle was found on the path. The step's largest rise is from the surface before the step to the products apart. At the path's end the new ligand is clear of the terrace.", "values": [{"quantity": "barrier", "definition": "The energy of the saddle less that of the surface before the step.", "eV": {"r²SCAN+rVV10": 0.22, "rev-vdW-DF2": 0.14, "RPBE": 0.07}, "agreement": "The slab's 2 methods with dispersion span 0.08 eV, or 36% of r²SCAN+rVV10's value.", "zero_point_term_to_add_eV": {"r²SCAN+rVV10": -0.02}}, {"quantity": "largest rise", "definition": "Each method's own largest rise from one state to a later one, between the reactants and the products, among the states that it calculated. In r²SCAN+rVV10 it's from the surface before the step to the products apart.", "eV": {"r²SCAN+rVV10": 2.46, "rev-vdW-DF2": 2.11, "RPBE": 0.66}, "agreement": "The slab's 2 methods with dispersion span 0.35 eV, or 14% of r²SCAN+rVV10's value.", "zero_point_term_to_add_eV": {"r²SCAN+rVV10": -0.03}}, {"quantity": "reaction energy", "definition": "The energy of the products apart less that of the surface before the step. It's negative where the step releases energy. The surface after is the lowest of 6 relaxed forms.", "eV": {"r²SCAN+rVV10": 2.46, "rev-vdW-DF2": 2.11, "RPBE": 0.65}, "agreement": "The slab's 2 methods with dispersion agree on the sign, and span 0.35 eV, or 14% of r²SCAN+rVV10's value. RPBE, without dispersion, has the same sign as r²SCAN+rVV10.", "zero_point_term_to_add_eV": {"r²SCAN+rVV10": -0.03}}, {"quantity": "reaction energy before anything leaves", "definition": "The energy of the path's end less that of the surface before the step. The path's end may not be the adsorbed product's lowest form.", "eV": {"r²SCAN+rVV10": 0.22, "rev-vdW-DF2": 0.09, "RPBE": -0.01}, "agreement": "The slab's 2 methods with dispersion agree on the sign, and span 0.13 eV, or 59% of r²SCAN+rVV10's value.", "zero_point_term_to_add_eV": {"r²SCAN+rVV10": -0.01}}, {"quantity": "desorption energy of what leaves", "definition": "The energy of the products apart less that of the path's end. It includes the surface's relaxation afterwards, and no barrier to it was searched for. The path's end may not be the adsorbed product's lowest form.", "eV": {"r²SCAN+rVV10": 2.24, "rev-vdW-DF2": 2.01, "RPBE": 0.66}, "agreement": "The slab's 2 methods with dispersion agree on the sign, and span 0.23 eV, or 10% of r²SCAN+rVV10's value. RPBE, without dispersion, has the same sign as r²SCAN+rVV10.", "zero_point_term_to_add_eV": {"r²SCAN+rVV10": -0.02}}, {"quantity": "reaction energy to the lowest adsorbed product found", "definition": "The energy of the lowest adsorbed product of a separate search, to which no path was calculated, less that of the surface before the step. In it the adatom is on 3 terrace atoms, and has Cl at 2.12 Å (clear of the terrace), Cl at 2.21 Å (on 1 terrace atom) and Cl at 2.21 Å (on 1 terrace atom). r²SCAN+rVV10 chose that product, and in RPBE the path's end is lower.", "eV": {"r²SCAN+rVV10": 0.14, "rev-vdW-DF2": 0.1, "RPBE": 0.08}, "agreement": "The slab's 2 methods with dispersion agree on the sign, and span 0.04 eV, or 29% of r²SCAN+rVV10's value. RPBE, without dispersion, has the same sign as r²SCAN+rVV10."}, {"quantity": "desorption energy from the lowest adsorbed product found", "definition": "The energy of the products apart less that of this adsorbed product. No barrier to it was searched for. r²SCAN+rVV10 chose that product, and in RPBE the path's end is lower.", "eV": {"r²SCAN+rVV10": 2.32, "rev-vdW-DF2": 2.0}}], "rate_constants": {"about": "log₁₀ of rates in s⁻¹ over one saddle at one site, by harmonic transition-state theory. Each takes its method's energies, and r²SCAN+rVV10's quantum vibrations of the atoms that the zero-point terms cover, with those under 50 cm⁻¹ raised to that. The spread is that of the methods with dispersion. It isn't the whole error, since tunnelling, other paths, anharmonic motion and the other atoms' entropy are left out. None is given where a barrier is too low for the theory, or from a molecule that the method binds by under 3kT. They haven't been checked against measurements, and aren't rates of growth or etching.", "tables": [{"of": "From the surface before the step over the saddle. The products lie above this saddle, so the whole step can be far slower.", "rates": [{"celsius": 25, "log10_per_second": {"r²SCAN+rVV10": 9.1, "rev-vdW-DF2": 10.4, "RPBE": 11.6}, "spread_in_decades": 1.3}, {"celsius": 250, "log10_per_second": {"r²SCAN+rVV10": 10.7, "rev-vdW-DF2": 11.4, "RPBE": 12.1}, "spread_in_decades": 0.7}, {"celsius": 600, "log10_per_second": {"r²SCAN+rVV10": 11.5, "rev-vdW-DF2": 11.9, "RPBE": 12.4}, "spread_in_decades": 0.4}]}]}, "notes": ["In the surface after the step the other adsorbed Cl atoms are in the lowest arrangement that was relaxed for this record, so the energies to the gas include their rearranging.", "In rev-vdW-DF2 the atoms' moments differ much from r²SCAN+rVV10's in the surface before the step, the saddle, the path's end and the surface after the step.", "In RPBE the atoms' moments differ much from r²SCAN+rVV10's in the surface before the step, the saddle, the path's end and the surface after the step."], "states": {"about": "All of these are r²SCAN+rVV10's, unless a key names another method. An atom's number is its place in the cell, and a bonded neighbour is any atom within about 1.3 times the sum of the covalent radii, which at a saddle can be a mere contact. Energies count from the surface before the step, with any arriving gas far away. An imaginary wavenumber is from DFT's curvature along a direction that the optimiser's model gave, so its size is a lower limit. Atoms' moments are Hirshfeld's. Where a molecule has no bound empty level, its LUMO is a state of its box. A d band's centre is taken from 10 eV below the Fermi level to 5 eV above. The dipole is the whole cell's, and is positive where its positive end is on top.", "in_order": [{"state": "the surface before the step", "is": "a minimum", "energy_eV": 0.0, "lengths_Å": {"Al65–Cl69": 3.5, "Ru56–Cl69": 2.52, "Ru50–Cl69": 2.49}, "bonded_neighbours_Å": {"Ru50": "Cl71 2.48, Cl69 2.49, Al61 2.54, Al58 2.54, Al48 2.64, Al63 2.65, Al64 2.67, Al42 2.67, Ru56 2.88, Ru35 3.04, Ru52 3.05, Ru34 3.06", "Ru56": "Cl70 2.47, Cl69 2.52, Al61 2.56, Al62 2.59, Al64 2.63, Al59 2.64, Al48 2.65, Al46 2.68, Ru50 2.88, Ru33 3.03, Ru54 3.06, Ru40 3.09", "Al65": "Cl66 2.10, Cl67 2.22, Ru51 2.46, Ru49 2.55, Al57 2.75, Al64 3.11", "Cl69": "Al64 2.34, Ru50 2.49, Ru56 2.52"}, "bader_charges_e": {"Ru50": -1.27, "Ru56": -1.23, "Al65": 2.09, "Cl69": -0.66}, "moments_muB": {"cell": 4.11, "Ru50": 0.24, "Ru56": 0.26, "Al65": 0.0, "Cl69": 0.02}, "work_function_eV": 5.26, "d_band_centres_from_the_fermi_level_eV": {"Ru50": -1.5, "Ru56": -1.49}, "cell's_moment_by_method_muB": {"r²SCAN+rVV10": 4.1, "rev-vdW-DF2": 0.0, "RPBE": 0.0}, "dipole_e_Å": -0.23}, {"state": "the path's start", "is": "a minimum", "energy_eV": 0.0, "lengths_Å": {"Al65–Cl69": 3.53, "Ru56–Cl69": 2.52, "Ru50–Cl69": 2.49}}, {"state": "the saddle", "is": "a saddle", "energy_eV": 0.22, "lengths_Å": {"Al65–Cl69": 2.3, "Ru56–Cl69": 3.37, "Ru50–Cl69": 3.18}, "angles_deg": {"Ru56–Cl69–Al65": 109, "Ru50–Cl69–Al65": 114}, "imaginary_wavenumber_per_cm": 21, "bonded_neighbours_Å": {"Ru50": "Cl71 2.46, Al61 2.53, Al58 2.55, Al64 2.57, Al48 2.62, Al42 2.65, Al63 2.71, Ru56 2.88, Ru35 2.99, Ru34 3.06, Ru52 3.10", "Ru56": "Cl70 2.45, Al61 2.55, Al64 2.56, Al62 2.59, Al46 2.61, Al48 2.61, Al59 2.66, Ru50 2.88, Ru33 2.94, Ru40 3.05, Ru54 3.06", "Al65": "Cl66 2.12, Cl67 2.24, Cl69 2.30, Ru51 2.59, Ru49 2.61, Al64 2.82, Al57 3.16", "Cl69": "Al65 2.30, Al64 2.63"}, "bader_charges_e": {"Ru50": -1.4, "Ru56": -1.43, "Al65": 2.26, "Cl69": -0.8}, "moments_muB": {"cell": 1.65, "Ru50": -0.52, "Ru56": -0.47, "Al65": 0.0, "Cl69": -0.03}, "work_function_eV": 5.47, "dipole_e_Å": -0.35}, {"state": "the path's end", "is": "a minimum", "energy_eV": 0.22, "lengths_Å": {"Al65–Cl69": 2.21, "Ru56–Cl69": 3.68, "Ru50–Cl69": 3.53}, "bonded_neighbours_Å": {"Ru50": "Cl71 2.45, Al61 2.52, Al58 2.54, Al64 2.56, Al48 2.60, Al42 2.62, Al63 2.70, Ru56 2.89, Ru35 2.95, Ru34 3.04, Ru52 3.09", "Ru56": "Cl70 2.45, Al64 2.54, Al61 2.55, Al62 2.58, Al46 2.59, Al48 2.60, Al59 2.67, Ru50 2.89, Ru33 2.91, Ru40 3.04, Ru54 3.06", "Al65": "Cl66 2.13, Cl69 2.21, Cl67 2.24, Ru51 2.63, Ru49 2.63, Al64 2.87, Al57 3.15", "Cl69": "Al65 2.21"}, "bader_charges_e": {"Ru50": -1.48, "Ru56": -1.49, "Al65": 2.28, "Cl69": -0.81}, "moments_muB": {"cell": 1.75, "Ru50": -0.47, "Ru56": -0.4, "Al65": 0.0, "Cl69": -0.01}, "work_function_eV": 5.58, "dipole_e_Å": -0.41, "other_bonds_since_the_reactants": "Al64–Cl69 parted"}, {"state": "the surface after the step", "is": "a minimum", "bonded_neighbours_Å": {"Ru50": "Cl70 2.47, Al64 2.51, Al61 2.55, Al58 2.58, Al42 2.58, Al48 2.61, Al63 2.67, Ru35 2.93, Ru56 2.99, Ru52 3.00, Ru34 3.04", "Ru56": "Cl71 2.46, Al61 2.52, Al64 2.53, Al62 2.54, Al46 2.57, Al48 2.61, Al59 2.71, Ru33 2.96, Ru54 2.98, Ru50 2.99, Ru40 3.00"}, "bader_charges_e": {"Ru50": -1.57, "Ru56": -1.6}, "moments_muB": {"cell": 0.61, "Ru50": -0.4, "Ru56": -0.39}, "work_function_eV": 4.93, "cell's_moment_by_method_muB": {"r²SCAN+rVV10": 0.6, "rev-vdW-DF2": 0.0, "RPBE": 0.0}, "dipole_e_Å": -0.05}, {"state": "the leaving gas", "is": "a molecule of AlCl₃", "lengths_Å": {"Al65–Cl69": 2.07}, "bonded_neighbours_Å": {"Al65": "Cl67 2.07, Cl69 2.07, Cl66 2.07", "Cl69": "Al65 2.07"}, "bader_charges_e": {"Al65": 2.44, "Cl69": -0.81}, "homo_lumo_gap_eV": {"r²SCAN+rVV10": 6.51}}]}, "structures": {"about": "Positions in Å of the reacting groups and the atoms that hold them, with the vacuum along +z. The minima and saddles are r²SCAN+rVV10's. The slab is periodic in its plane, so two bonded atoms may be printed a cell apart.", "the path's start": "Ru49 2.89 4.22 12.39; Ru50 5.91 0.00 12.41; Ru51 6.06 4.23 12.41; Ru56 3.03 0.06 12.42; Al57 4.49 6.27 12.18; Al64 4.48 2.25 12.21; Al65 4.53 4.55 14.32; Cl66 5.26 5.46 16.07; Cl67 2.50 3.83 14.85; Cl69 4.52 1.03 14.21", "the saddle": "Ru49 2.90 4.19 12.41; Ru50 5.88 0.05 12.37; Ru51 6.06 4.21 12.39; Ru56 3.01 0.09 12.33; Al57 4.49 6.21 12.25; Al64 4.47 2.19 12.23; Al65 4.51 3.94 14.44; Cl66 5.39 5.11 15.98; Cl67 2.32 4.18 14.81; Cl69 4.65 1.68 14.80", "the path's end": "Ru49 2.90 4.19 12.42; Ru50 5.89 0.05 12.32; Ru51 6.05 4.20 12.39; Ru56 3.01 0.10 12.30; Al57 4.49 6.21 12.25; Al64 4.47 2.18 12.27; Al65 4.49 3.99 14.49; Cl66 5.39 5.37 15.84; Cl67 2.30 4.30 14.81; Cl69 4.65 1.86 15.09"}, "notes_on_the_results": {"doubts": ["In r²SCAN+rVV10 this slab is slightly lower with weak magnetic moments, which may be an artefact of the functional.", "The program warned of the electronic state or energy of the surface before the step (unconfirmed state).", "The program warned of the electronic state or energy of the path's start (unconfirmed state).", "The program warned of the electronic state or energy of the saddle (changed order).", "The program warned of the electronic state or energy of the path's end (changed order).", "The program warned of the electronic state or energy of the surface after the step (changed order)."]}, "run_times": ["search for an adatom's site with the learned potential PET-MAD and D3(BJ), 2 runs (73 atoms): 332 to 373 s each on 16 vCPUs (AMD EPYC).", "r²SCAN+rVV10 relaxation, with the learned potential PET-MAD choosing the steps, 13 runs (69 to 73 atoms): 127 to 2,206 s each on 16 vCPUs (AMD EPYC, Intel Xeon).", "r²SCAN+rVV10 single point, with a search for lower electronic states, 16 runs (69 to 73 atoms): 513 to 2,906 s each on 16 vCPUs (AMD EPYC, Intel Xeon).", "r²SCAN+rVV10 relaxations of a molecule in the DFT code, from several shapes and spins (4 atoms): 47 s on 8 vCPUs (AMD EPYC).", "starts for a second search with the learned potential PET-MAD and D3(BJ), 2 runs (73 atoms): 100 to 195 s each on 8 vCPUs (AMD EPYC, Intel Xeon).", "searches for saddles and their ends with a learned potential, and not DFT, 7 runs (73 atoms): 1 to 35 s each on one shared H100.", "single points on a second search's paths with the learned potential PET-MAD and D3(BJ), 2 runs (73 atoms): 46 to 55 s each on 4 vCPUs (AMD EPYC, Intel Xeon).", "search for the step's paths with the learned potential PET-MAD and D3(BJ), 2 runs (73 atoms): 791 to 911 s each on 16 vCPUs (AMD EPYC, Intel Xeon).", "r²SCAN+rVV10 search for saddles and their ends in the DFT code, with the learned potential PET-MAD choosing the steps (73 atoms): 4,699 s on 16 vCPUs (Intel Xeon).", "relaxations with the learned potential PET-MAD and D3(BJ) (69 atoms): 386 s on 8 vCPUs (AMD EPYC).", "r²SCAN+rVV10 relaxation of a molecule in the DFT code, with the learned potential PET-MAD choosing the steps, 2 runs (4 atoms): 24 to 37 s each on 8 vCPUs (AMD EPYC, Intel Xeon).", "r²SCAN+rVV10 single point of a molecule in the DFT code, with a search for lower electronic states, 2 runs (4 atoms): 27 to 33 s each on 8 vCPUs (AMD EPYC).", "rev-vdW-DF2 single point of a molecule in the DFT code, with a search for lower electronic states (4 atoms): 25 s on 8 vCPUs (AMD EPYC 9755).", "RPBE single point of a molecule in the DFT code, with a search for lower electronic states (4 atoms): 25 s on 8 vCPUs (Intel Xeon).", "rev-vdW-DF2 single point, with a search for lower electronic states, 2 runs (73 atoms): 132 to 235 s each on 16 vCPUs (AMD EPYC 9R45, Intel Xeon).", "RPBE single point, with a search for lower electronic states, 2 runs (73 atoms): 131 to 195 s each on 16 vCPUs (AMD EPYC).", "rev-vdW-DF2 single points on 3 structures in the DFT code, with a search for lower electronic states (73 atoms): 2,611 s on 16 vCPUs (Intel Xeon).", "RPBE single points on 3 structures in the DFT code, with a search for lower electronic states (73 atoms): 584 s on 16 vCPUs (AMD EPYC).", "r²SCAN+rVV10 force constants by finite differences in the DFT code, 4 runs (69 to 73 atoms): 2,180 to 5,544 s each on 16 vCPUs (Intel Xeon, Intel Xeon 6975P-C).", "r²SCAN+rVV10 force constants by finite differences in the DFT code (4 atoms): 170 s on 8 vCPUs (Intel Xeon).", "relaxations with a learned potential, and not DFT (73 atoms): 1 s on one shared H100."]}